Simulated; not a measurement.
{"formula": "C26H30N2NiO4P2S4", "space_group": "P-1", "property": "relaxed structure and formation energy", "method": {"name": "r²SCAN+rVV10", "program": "dft", "known_error": "On molecular and organic crystals with hydrogen in our tests, none with a Hubbard U, it put 14 formation energies 0.1 eV per atom below their measured enthalpies, and made volumes 5% too small, on average. Its competing phases and elements may have used any of our builds. Put on one zero, their energies agreed within 0.13 meV per atom in nine of ten, but about one magnetic run in fifty ended in another state."}, "notes": ["The hull is built from a list of measured and predicted phases of these elements, in the same method. Most of those were relaxed by a learned potential and then loosely by DFT, which in a few left the potential's cell as it was.", "In our tests the cohesive energies of 22 transition metals missed by 0.4 eV per atom on average, and a compound carries its elements' errors in proportion.", "The formation energy leaves out zero-point energy, which matters with so much hydrogen.", "The cohesive energy is relative to free atoms, and not to free molecules.", "An organic compound can lie far above the hull and still keep, since its bonds change only over high barriers.", "The groups are judged by their atoms' distances, and leave out bonds to metals.", "A label such as H1 counts that element's sites, in the structure's order.", "Our list of phases has no other structure of this formula, so none was compared.", "Without a U, the gap in r²SCAN+rVV10 of a compound with moments on an open d shell can be several times too narrow.", "r²SCAN+rVV10 can choose the wrong magnetic order, or give one to a crystal that really has none."], "caution": "Some of these results are doubtful; see the notes after them.", "values": {"formation_energy_eV_per_atom": -0.183, "energy_above_hull_meV_per_atom": 207, "cohesive_energy_eV_per_atom": 4.76, "band_gap_eV": 2.1, "gap_is_direct": false, "least_direct_gap_eV": 2.43, "density_g_per_cm3": 1.6, "volume_Å3_per_atom": 10.3, "magnetic_order": "ferromagnetic", "kind_of_order_is_decided_in_this_method": false, "net_moment_μB_per_formula_unit": 2.0, "covalent_groups_of_non_metals_per_formula_unit": {"C5H5N": 2, "C8H10O2PS2": 2}, "dimensions_of_bonding": 0, "is_polar": false, "nearest_neighbours_Å": {"H–C": 1.08, "N–C": 1.34, "C–O": 1.35, "C–C": 1.38, "P–O": 1.61, "P–S": 1.99, "N–Ni": 2.09}, "neighbours": {"N": "2 C at 1.34 Å (118° apart) and 1 Ni at 2.09 Å", "H1, H2, H3, H4, H5, H6, H7, H8, H9, H10, H11, H12, H13, H14 and H15": "1 C at 1.08 to 1.09 Å", "Ni": "2 N at 2.09 Å (180° apart) and 4 S (2 at 2.47 and 2 at 2.50 Å) [NiN₂S₄ octahedron, angles 83 to 97°]", "C1 and C8": "1 H at 1.08 Å, 1 N at 1.34 Å and 1 C at 1.38 to 1.39 Å (N–C–C 123°)", "C2, C3, C5, C7, C10, C11 and C13": "1 H at 1.08 to 1.09 Å and 2 C at 1.38 to 1.40 Å (C–C–C 118 to 121°)", "C4 and C12": "3 H at 1.09 Å and 1 O at 1.43 to 1.44 Å", "C6": "2 C at 1.39 and 1.40 Å (119° apart) and 1 P at 1.79 Å", "C9": "1 O at 1.35 Å and 2 C at 1.40 Å", "P": "1 O at 1.61 Å, 1 C at 1.79 Å and 2 S at 1.99 and 2.00 Å", "O1": "1 C at 1.44 Å and 1 P at 1.61 Å (C–O–P 119°)", "O2": "2 C at 1.35 and 1.43 Å (117° apart)", "S1 and S2": "1 P at 1.99 to 2.00 Å and 1 Ni at 2.47 to 2.50 Å (P–S–Ni 83 to 84°)"}, "lowest_mixture_of_other_formulas": [{"formula": "CH4", "space_group": "I-43m", "share_of_atoms": 0.399, "formation_energy_eV_per_atom": -0.258, "structure_is_from": "the Materials Project"}, {"formula": "C", "share_of_atoms": 0.297}, {"formula": "(NH4)4P4O12", "space_group": "Cmce", "share_of_atoms": 0.174, "formation_energy_eV_per_atom": -1.334, "structure_is_from": "the Materials Project"}, {"formula": "(NH4)2P2S6", "space_group": "I222", "share_of_atoms": 0.087, "formation_energy_eV_per_atom": -0.406, "structure_is_from": "our own calculations"}, {"formula": "NiS2", "space_group": "Pa-3", "share_of_atoms": 0.043, "formation_energy_eV_per_atom": -0.46, "structure_is_from": "the Materials Project"}], "energy_above_that_mixture_meV_per_atom": 207}, "structure": {"cell": {"a": 6.851, "b": 9.104, "c": 12.165, "alpha": 76.25, "beta": 75.37, "gamma": 82.26}, "sites": [["N", "2i", 0.1109, 0.1753, 0.045], ["H", "2i", -0.0022, 0.0976, 0.3282], ["H", "2i", 0.0595, 0.5133, 0.8454], ["H", "2i", 0.0569, 0.5523, 0.3917], ["H", "2i", 0.079, 0.7001, 0.5324], ["H", "2i", 0.1333, 0.9773, 0.4285], ["H", "2i", 0.1746, 0.7245, 0.9029], ["H", "2i", 0.2238, 0.9852, 0.2768], ["H", "2i", 0.3102, 0.498, 0.1337], ["H", "2i", 0.2905, 0.2626, 0.4524], ["H", "2i", 0.3976, 0.0734, 0.4543], ["H", "2i", 0.4077, 0.0947, -0.0048], ["H", "2i", 0.4596, 0.2837, 0.7549], ["H", "2i", 0.4322, 0.2085, 0.32], ["H", "2i", 0.4094, 0.4651, 0.3163], ["H", "2i", 0.4506, 0.7055, 0.9488], ["Ni", "1a", 0, 0, 0], ["C", "2i", 0.0154, 0.716, 0.9115], ["C", "2i", 0.0496, 0.4008, 0.1216], ["C", "2i", 0.0857, 0.4667, 0.624], ["C", "2i", 0.0888, 0.9904, 0.3468], ["C", "2i", 0.1592, 0.6082, 0.5824], ["C", "2i", 0.1925, 0.3479, 0.6868], ["C", "2i", 0.2555, 0.4065, 0.1096], ["C", "2i", 0.3093, 0.1819, 0.0328], ["C", "2i", 0.3408, 0.635, 0.6046], ["C", "2i", 0.3748, 0.3747, 0.7069], ["C", "2i", 0.3873, 0.2949, 0.0641], ["C", "2i", 0.4187, 0.1917, 0.4136], ["C", "2i", 0.449, 0.5173, 0.6667], ["P", "2i", 0.0824, 0.1705, 0.7507], ["O", "2i", 0.0305, 0.1347, 0.6381], ["O", "2i", 0.3986, 0.7775, 0.5633], ["S", "2i", 0.1759, 0.8076, 0.1303], ["S", "2i", 0.2762, 0.0143, 0.8192]], "relaxed_in": "r²SCAN+rVV10", "before_relaxation": {"source": "a measured one from the Crystallography Open Database", "space_group": "P-1", "cell": {"a": 6.944, "b": 9.295, "c": 12.503, "alpha": 75.7, "beta": 76.59, "gamma": 82.95}, "sites": [["N", "2i", 0.1141, 0.1734, 0.0453], ["H", "2i", 0.0229, 0.0712, 0.3114], ["H", "2i", 0.0311, 0.5348, 0.8546], ["H", "2i", 0.0389, 0.5502, 0.383], ["H", "2i", 0.0893, 0.6787, 0.5429], ["H", "2i", 0.1067, 0.9833, 0.4171], ["H", "2i", 0.1432, 0.7217, 0.9075], ["H", "2i", 0.218, 0.9671, 0.2958], ["H", "2i", 0.3062, 0.4729, 0.1318], ["H", "2i", 0.3148, 0.2645, 0.4462], ["H", "2i", 0.3947, 0.0977, 0.4545], ["H", "2i", 0.3957, 0.1083, 0.0102], ["H", "2i", 0.4317, 0.3015, 0.7565], ["H", "2i", 0.4335, 0.2125, 0.3378], ["H", "2i", 0.4389, 0.4687, 0.3167], ["H", "2i", 0.4801, 0.7085, 0.9397], ["Ni", "1a", 0, 0, 0], ["C", "2i", 0.0074, 0.7194, 0.9141], ["C", "2i", 0.0586, 0.3931, 0.1181], ["C", "2i", 0.082, 0.4658, 0.6306], ["C", "2i", 0.0902, 0.9799, 0.3436], ["C", "2i", 0.1578, 0.6032, 0.5864], ["C", "2i", 0.182, 0.3502, 0.6953], ["C", "2i", 0.2578, 0.3983, 0.1098], ["C", "2i", 0.3078, 0.1812, 0.0377], ["C", "2i", 0.3375, 0.6283, 0.6073], ["C", "2i", 0.362, 0.3772, 0.7139], ["C", "2i", 0.3836, 0.2905, 0.068], ["C", "2i", 0.4216, 0.199, 0.4176], ["C", "2i", 0.4399, 0.5151, 0.6702], ["P", "2i", 0.0746, 0.1746, 0.7569], ["O", "2i", 0.0249, 0.1426, 0.6467], ["O", "2i", 0.3987, 0.7682, 0.561], ["S", "2i", 0.1756, 0.8077, 0.1285], ["S", "2i", 0.2656, 0.0218, 0.8241]]}}, "measured": ["Measured at an unlisted temperature: a = 6.944 Å, b = 9.295 Å, c = 12.503 Å, α = 75.70°, β = 76.59° and γ = 82.95° (Aragoni et al., Journal of the Chemical Society, Dalton Transactions, 2001; COD 7702550). The relaxed volume is 6.3% smaller. In the measured cell, the relaxed fractional coordinates put every atom but H within 0.14 Å of its measured place, and every H within 0.37 Å. A measured place of H is often rough, above all where it was found with X-rays, which hardly see H and put it too near the atom that it is bonded to."], "notes_on_the_results": {"notes": ["DFT reaches this structure both by itself and after a learned potential has taken the relaxation's first steps. No distortion of lower symmetry was looked for, except any that an order of spins or orbitals brings, so the crystal may be unstable against one.", "Another state ties with parallel spins, which are shown by convention.", "The lowest orders that were compared lie within 1 meV per magnetic atom of each other, so in this method the crystal would order only below about 10 K, if at all, unless other pairs of spins couple more strongly.", "Its volume ends 6% smaller than in the measured structure from which it began. The calculation leaves out thermal and zero-point expansion.", "Through its 2 N and 4 S, Ni shares edges with 2 P. Through its 1 O and 2 S, P shares an edge with 1 Ni. That count leaves out C.", "The strongest bonds, judged by their lengths, form separate NiC₂₆P₂O₄N₂H₃₀S₄ groups, and the shortest contact between those is H–H at 1.99 Å. Between atoms other than H it is C–C at 3.26 Å.", "The formation energy is relative to N₂ molecules, H₂ molecules, ferromagnetic fcc Ni, graphite, black P (measured enthalpies usually start from red P or else from white P, which lies higher), O₂ molecules and orthorhombic S₈.", "The magnetic order is undecided, since the lowest states are too close to rank with confidence.", "The gap depends on the order: in r²SCAN+rVV10 and on the same k-points, another state, with opposed spins and no net moment, has a gap that is 0.05 eV wider.", "The band gap runs from the top of the valence bands at Γ in the majority spin to the bottom of the conduction bands at the zone-boundary point k = (0.5, 0.5, 0.5) in the other. The least direct gap within one spin lies at Γ. Here k is in the reciprocal axes of the conventional cell."]}, "run_times": {"relaxation_and_ground_state": ["The learned potential PET-OMat, first guess at the structure, which DFT may not use (69 atoms): 54 s on 4 vCPUs (AMD EPYC).", "r²SCAN+rVV10 single point, 17 runs: from 9 s (69 atoms, 12 k-points, spin-polarised, light settings) to 56 s (69 atoms, 72 k-points, spin-polarised) on 16 vCPUs, summing to 5.2 min.", "r²SCAN+rVV10 relaxation, 9 runs: from 8 s (69 atoms, 18 k-points, 2 steps) to 3.1 min (69 atoms, 12 k-points, spin-polarised, 15 steps) on 16 vCPUs, summing to 9.6 min.", "r²SCAN+rVV10 single point with band energies, 2 runs (69 atoms, 72 k-points, spin-polarised): 58 s (bands at 52 k-points) and 73 s (bands at 67 k-points) on 16 vCPUs (AMD EPYC).", "Together these used 4.6 vCPU-hours."]}}